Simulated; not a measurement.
{"formula": "Cu2CdGeSe2S2", "space_group": "C2", "property": "surface energy and band edges", "of": {"face": "(1 1 -1)", "terminations": ["CuS, with CuSe at 0.29 Å beneath it as cut", "CdGeSeS, with CuSe at 1.86 Å beneath it as cut"]}, "method": {"name": "r²SCAN on a slab", "program": "dft"}, "notes": ["The cut breaks 2.3 Cd–Se (2.65 Å), 2.3 Cu–S (2.27 Å), 2.3 Cu–Se (2.44 Å) and 2.3 Ge–S (2.27 Å) bonds per nm², for the two new faces together.", "The slab's two sides differ, so its energy and stress are their means, and any pair of numbers is in the order of the terminations.", "The slab is bare and stoichiometric. A learned potential (PET-OMat) chose its cut.", "The remaining notes are on the crystal's structure and ground state.", "r²SCAN puts Cu's and Ag's filled d levels too high, so such a compound's gap is typically 0.6 to 1.1 eV too narrow, and can close."], "caution": "Some of these results are doubtful; see the notes after them.", "structure": {"cell": {"a": 12.092, "b": 5.626, "c": 5.64, "beta": 117.02}, "sites": [["Cu", "4c", 0.2505, 0, 0.2798], ["Cd", "2a", 0, 0.4955, 0], ["Ge", "2b", 0, 0.015, 0.5], ["Se", "4c", 0.1381, 0.7775, 0.8663], ["S", "4c", 0.1313, 0.2344, 0.4021]], "relaxed_in": "r²SCAN", "starting_structure": "a calculated one from the Open Quantum Materials Database", "slab": {"atoms": 40, "thickness_A": 19.9, "surface_cell": {"a": 6.67, "b": 6.73, "gamma": 107.0}}}, "values": {"mean_surface_energy_J_per_m2": null, "ionisation_energy_eV": null, "electron_affinity_eV": null}, "ground_state": {"method": "r²SCAN", "program": "dft", "energy_above_hull_meV_per_atom": 12, "magnetic_order": "none"}, "notes_on_the_results": {"notes": ["As cut, the slab has an electric field inside, from a polar cut or from charge that passes between its sides, and it wasn't relaxed. Another termination of this face needn't have one. Such a field tilts a slab's levels, and makes its energy depend on its thickness. So its figures are unreliable, and none is given as a value."], "on_the_method": {"known_error": "None applies, since it gives no value."}}, "run_times": {"this_property": ["The learned potential PET-OMat, first guess at the structure, which DFT may not use (8 atoms): 8 s on 4 vCPUs (Intel Xeon).", "The learned potential PET-OMat, screening and relaxations of candidate slabs, 4 runs (at most 128 atoms): from 52 s (1 face) to 6.2 min (15 faces) on 16 vCPUs, summing to 9.7 min.", "r²SCAN relaxation in a fixed cell, 8 runs (cell with vacuum): from 40 s (24 atoms, 16 k-points, 5 steps) to 3.7 min (64 atoms, 12 k-points, 6 steps) on 16 vCPUs (AMD EPYC), summing to 17 min.", "r²SCAN single point, 21 runs: from 20 s (16 atoms, 105 k-points) to 5.2 min (64 atoms, 54 k-points, cell with vacuum) on 16 vCPUs (AMD EPYC), summing to 33 min.", "r²SCAN single point, 4 runs: from 23 s (8 atoms, 175 k-points) to 34 s (8 atoms, 180 k-points) on 4 vCPUs (AMD EPYC), summing to 2.0 min.", "r²SCAN single point with band energies, 4 runs (cell with vacuum): from 73 s (32 atoms, 25 k-points, bands at 28 k-points) to 4.0 min (72 atoms, 10 k-points, bands at 18 k-points) on 16 vCPUs (AMD EPYC), summing to 12 min.", "r²SCAN single point with band energies (8 atoms, 5×5×5 k-mesh, bands at 1 k-point): 14 s on 4 vCPUs (AMD EPYC).", "HSE06 single point with band energies (8 atoms, 5×5×5 k-mesh, bands at 2 k-points): 43 s on 16 vCPUs (Intel Xeon 6975P-C).", "HSE06 single point, 2 runs (cell with vacuum): 5.0 min (24 atoms, 9 k-points) and 2.3 h (48 atoms, 6 k-points) on 16 vCPUs (AMD EPYC).", "HSE06 single point, 2 runs (48 atoms, 6 k-points, cell with vacuum): 31 to 36 min each on 32 vCPUs (AMD EPYC).", "Together these used 93 vCPU-hours.", "These runs were for 6 cuts of its faces together."]}}